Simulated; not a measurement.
{"formula": "V4Fe5Ga", "space_group": "P4/mmm", "property": "relaxed structure and formation energy", "method": {"name": "r²SCAN", "program": "dft", "known_error": "On magnetic metals in our tests, it missed measured formation enthalpies by 0.08 eV per atom and volumes by 2% on average. Its competing phases and elements may have used any of our builds. Put on one zero, their energies agreed within 0.13 meV per atom in nine of ten, but about one magnetic run in fifty ended in another state."}, "notes": ["A learned potential took the relaxation's first steps, and DFT finished it. No distortion of lower symmetry was looked for, except any that an order of spins or orbitals brings, so the crystal may be unstable against one.", "The hull is built from a list of measured and predicted phases of these elements, in the same method. Most of those were relaxed by a learned potential and then loosely by DFT, which in a few left the potential's cell as it was.", "In our tests the cohesive energies of 22 transition metals missed by 0.4 eV per atom on average, and a compound carries its elements' errors in proportion.", "The states at the Fermi level are averaged over about 0.1 eV.", "A label such as V1 counts that element's sites, in the structure's order.", "The formation energy is relative to bcc V, ferromagnetic bcc Fe and α-Ga.", "Our list of phases has no other structure of this formula, so none was compared.", "r²SCAN puts the magnetic metals Cr, Fe and Co too low in energy beside many of their compounds, so one that has been made can seem unstable, most of all where that element is among its competing phases. In our tests, the formation energies of CoSb, Co₂P, Zr₂Co, HfCo₂, FeGe, FeSi and Cr₃Si lay about 0.1 to 0.2 eV per atom above measured ones, but those of Pt's alloys with Cr or Fe (CrPt₃, FePt, FePt₃ and Fe₃Pt) lay about as far below.", "r²SCAN can give a metal moments that are too large, or that the real one lacks, and can choose the wrong order."], "values": {"formation_energy_eV_per_atom": -0.066, "energy_above_hull_meV_per_atom": 105, "cohesive_energy_eV_per_atom": 4.55, "band_gap_eV": 0.0, "states_at_fermi_level_per_eV_per_atom": 0.79, "unenhanced_sommerfeld_coefficient_mJ_per_K2_per_mol_of_atoms": 1.87, "density_g_per_cm3": 7.37, "volume_Å3_per_atom": 12.45, "magnetic_order": "antiferromagnetic", "kind_of_order_is_decided_in_this_method": true, "net_moment_μB_per_formula_unit": 0.0, "dimensions_of_bonding": 3, "is_polar": false, "nearest_neighbours_Å": {"V–Fe": 2.46, "Fe–Ga": 2.55}, "neighbours": {"V1": "8 Fe (4 at 2.53 and 4 at 2.55 Å) and 6 V (5 at 2.94 and 1 at 2.95 Å)", "V2": "8 Fe (4 at 2.46 and 4 at 2.56 Å), 1 Ga at 2.79 Å and 5 V at 2.94 Å", "Fe1": "8 V at 2.55 Å and 6 Fe (2 at 2.93 and 4 at 2.94 Å)", "Fe2": "8 V (4 at 2.53 and 4 at 2.56 Å) and 6 Fe (1 at 2.81, 1 at 2.93 and 4 at 2.94 Å)", "Fe3": "4 V at 2.46 Å, 4 Ga at 2.55 Å and 6 Fe (1 at 2.81, 4 at 2.94 and 1 at 2.95 Å)", "Ga": "8 Fe at 2.55 Å, 2 V at 2.79 Å and 4 Ga at 2.94 Å"}, "lowest_mixture_of_other_formulas": [{"formula": "VFe3", "space_group": "Immm", "share_of_atoms": 0.667, "formation_energy_eV_per_atom": -0.115, "structure_is_from": "our own calculations"}, {"formula": "V3Ga", "space_group": "Fm-3m", "share_of_atoms": 0.267, "formation_energy_eV_per_atom": -0.278, "structure_is_from": "our own calculations"}, {"formula": "VGa", "space_group": "P4/mmm", "share_of_atoms": 0.067, "formation_energy_eV_per_atom": -0.301, "structure_is_by_analogy": true}], "energy_above_that_mixture_meV_per_atom": 105}, "structure": {"cell": {"a": 2.938, "c": 14.422}, "sites": [["V", "2g", 0, 0, 0.1024], ["V", "2g", 0, 0, 0.3064], ["Fe", "1c", 0.5, 0.5, 0], ["Fe", "2h", 0.5, 0.5, 0.2028], ["Fe", "2h", 0.5, 0.5, 0.3976], ["Ga", "1b", 0, 0, 0.5]], "relaxed_in": "r²SCAN", "before_relaxation": {"source": "a calculated one from the Alexandria database", "space_group": "P4/mmm", "cell": {"a": 2.872, "c": 14.396}, "sites": [["V", "2g", 0, 0, 0.1006], ["V", "2g", 0, 0, 0.3025], ["Fe", "1c", 0.5, 0.5, 0], ["Fe", "2h", 0.5, 0.5, 0.2016], ["Fe", "2h", 0.5, 0.5, 0.3955], ["Ga", "1b", 0, 0, 0.5]]}}, "run_times": {"relaxation_and_ground_state": ["The learned potential PET-OMat, first guess at the structure, which DFT may not use (10 atoms): 6 s on 4 vCPUs (AMD EPYC).", "r²SCAN single point, 2 runs (10 atoms, spin-polarised): 27 s (72 k-points) and 61 s (256 k-points, light settings) on 4 vCPUs (AMD EPYC).", "r²SCAN relaxation, 4 runs (spin-polarised): from 19 s (20 atoms, 162 k-points, 6 steps) to 68 s (20 atoms, 243 k-points, 7 steps) on 16 vCPUs, summing to 2.2 min.", "r²SCAN single point, 77 runs: from 10 s (10 atoms, 288 k-points, light settings) to 59 s (10 atoms, 676 k-points, spin-polarised) on 4 vCPUs (AMD EPYC), summing to 33 min.", "r²SCAN single point, 4 runs (20 atoms, spin-polarised): from 19 s (128 k-points, light settings) to 40 s (144 k-points, light settings) on 16 vCPUs, summing to 1.8 min.", "r²SCAN single point with band energies (20 atoms, 338 k-points, bands at 126 k-points, spin-polarised): 49 s on 16 vCPUs (AMD EPYC).", "Together these used 3.6 vCPU-hours."]}}